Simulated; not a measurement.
{"property": "binding of a point defect to a dislocation", "host": "Si", "host_structure": "diamond-cubic", "dislocation": "Frank partial of interstitial type", "burgers_vector": "1/3⟨111⟩, 3.14 Å long", "line": "⟨110⟩", "fault_plane": "{111}", "form": "5/7 ring, with every atom fourfold (rings as seen along the line)", "defect": "interstitial Cu", "series": ["Interstitials at the Frank partial of interstitial type in Si, by defect", "Interstitial Cu at the dislocations of Si, by dislocation", "Interstitial Cu at the Frank partial of interstitial type in diamond-cubic elements, by host"], "definition": "The defect's energy in the perfect crystal less that at its best place found at the core, each over the same cell without it, so that a positive value means attraction. The defect is defined by the atoms added and removed, and may take any shape. The main value has the Fermi level at the middle of each method's own gap, and on each side the charge that HSE06 makes stable there, among those found. The cores' own bands keep their filling.", "cell": "A periodic cell of 624 atoms, 15.4 Å long along the line, has two straight dislocations of opposite sign, joined by a ribbon of extrinsic stacking fault. Each lies 19 Å from the nearest other, and the cell was strained to cancel its mean stress, except along the line. One dislocation takes the defect.", "method": "Plane-wave PAW DFT in our DFT code, at 0 K, with no vibrations or spin–orbit coupling. Every run has a cutoff of 330 eV (the middle of its fade, and below the program's default for many elements) and Gaussian smearing of 0.01 eV. r²SCAN relaxed the structures, at its own lattice. The values in HSE06 and a dielectric-dependent r²SCAN hybrid (8.5% exact exchange, which is 1/ε∞ in r²SCAN) are single points on those. Each supercell's energy follows our DFT code's search for lower electronic states, magnetic ones included. The reference is a perfect supercell of 576 atoms with the same length along the line. Forces are under 0.02 eV/Å, at the k-point (¼, ¼, ¼). Charged cells have Kumagai and Oba's correction, with r²SCAN's static permittivity (a mean of 11.7), and the two cells are aligned by the potential at the atoms farthest from the cores. A charge counts only where our own test finds its carriers bound to the defect, and not spread through the cell or along a core. A carrier that only a hybrid's own relaxation would trap is missed.", "search": "At the core the learned potential PET-MAD made 96 relaxations, from unlike hollows and other places and from random leaps. At each charge of the main search another learned potential relaxed 76 starts. In 160 more in all, the interstitial had changed places with a near atom. DFT relaxed 17 structures: the lowest of those, and at other charges its own lowest. The perfect crystal was searched likewise, with 7 in DFT.", "known_errors": "This kind of calculation missed its small check against measurements. In Si, r²SCAN binds neutral O 44% and neutral B 90% more strongly than measured, and neutral Au 53% more weakly, though measurements average over sites. A weaker check of sites, mostly against images of nitride alloys, passed with 9 of 10: in eight cases in GaN, AlN and diamond (four from one experiment) r²SCAN puts the solute on the observed side of the core, as its size alone would, and in GaN it picks the dislocation that gathers more Al, but not the one that gathers more Mg. Binding energies in other hosts, and the charge levels, are unchecked. In 15 repeats, a cell with 1.8 times the atoms changed r²SCAN's binding by 0.025 eV (3%) on average, and by up to 0.08 eV (20%) for a charged dopant in GaAs. In 5, a longer line changed it by 0.016 eV (1%) on average. In 29 random cases, two searches from different seeds, one twice as wide and neither with exchanges of atoms, gave main values within 0.05 eV in 25. For a vacancy and an interstitial in SiC they differed by 0.6 and 0.7 eV (19 and 66%). In 6 cases the energy at some charge differed by over 0.1 eV, so the other charges and the levels are less sure. On 67 bindings in 14 semiconductors, r²SCAN in VASP differed by 0.024 eV (2%) on average, and at most by 0.18 eV (43%), for Cu in InP. That leaves out five in which VASP ended in another spin state, and those in which it gave no value. In 58 tests of r²SCAN, PBEsol and RPBE on small cells, these settings gave forces within 0.5% of those at 600 eV with the default cores.", "charge": {"at_the_core": 1, "in_the_perfect_crystal": 1}, "binding_energy_eV": {"r²SCAN": 0.6, "HSE06": 0.49, "dielectric-dependent r²SCAN hybrid": 0.57}, "agreement": "All find attraction. They span 0.11 eV, or 20% of their mean size.", "by_charge": {"+3": {"r²SCAN at the core": "leaves holes in a band", "r²SCAN in the perfect crystal": "leaves holes in a band"}, "+1": {"r²SCAN at the core": "6 Si at 2.28–2.49 Å, 0.0 μB", "r²SCAN in the perfect crystal": "10 Si at 2.42–2.75 Å, 0.0 μB", "binding_eV": {"r²SCAN": 0.6, "HSE06": 0.49}}, "0": {"r²SCAN at the core": "7 Si at 2.29–2.82 Å, 1.0 μB", "r²SCAN in the perfect crystal": "10 Si at 2.42–2.74 Å, 1.0 μB", "binding_eV": {"r²SCAN": 0.86, "HSE06": 0.8}}, "−1": {"r²SCAN at the core": "7 Si at 2.29–2.78 Å, 0.0 μB, but not stable while the clean core is neutral, so the core itself may hold these carriers", "r²SCAN in the perfect crystal": "10 Si at 2.41–2.75 Å, 0.0 μB"}, "−3": {"r²SCAN at the core": "leaves electrons in a band", "r²SCAN in the perfect crystal": "not calculated"}}, "charge_levels": {"about": "Transitions between the charges that count, in eV above the perfect crystal's valence edge, so with no shallow, hydrogen-like ones. HSE06 has only the charges that r²SCAN makes stable in or near its gap, at the core or in the crystal. The core's are given only within the window in which the clean core stays neutral, as judged by the clean array's bands and by opening a bond to trap two carriers.", "r²SCAN": {"crystal's_gap": 0.77, "in_the_perfect_crystal": {"+1/0": 0.66}, "window": [0.16, 0.42], "at_the_core": "none found", "binding_eV_with_the_Fermi_level_at_the_window's_ends": [0.6, 0.62]}, "HSE06": {"crystal's_gap": 1.15, "in_the_perfect_crystal": {"+1/0": 1.05}, "window": [0.19, 0.8], "at_the_core": {"+1/0": 0.74}, "binding_eV_with_the_Fermi_level_at_the_window's_ends": [0.49, 0.54]}}, "by_place": {"about": "r²SCAN's binding at each unlike place that it relaxed, with the charge +1 there and in the perfect crystal.", "columns": ["x from the core's middle (Å)", "y", "the clean site's volume (% over the crystal's)", "nearest atoms", "binding (eV)"], "rows": [[-0.5, 1.7, 0.0, "6 Si at 2.28–2.49 Å", 0.6], [-1.3, 1.2, 2.4, "5 Si at 2.26–2.76 Å", 0.58], [-0.3, -2.5, 1.9, "6 Si at 2.31–2.58 Å", 0.51], [-2.4, 1.0, 6.6, "6 Si at 2.34–2.75 Å", 0.42], [-3.4, -2.3, 4.9, "6 Si at 2.29–2.49 Å", 0.3]]}, "structures_in_r²SCAN": {"about": "Of the main states. Atoms are given in Å from the guest, with z along the line, and at the core y normal to {111}. The crystal's nearest neighbours are 2.36 Å apart. An interstitial's clean site is the six nearest atoms of the clean cell. A Löwdin charge depends on its basis, and suits only a comparison of the two places.", "clean_core": {"period_ang": 3.85, "in_7.70_ang_of_line": {"rings_of_3_4_5_or_7_atoms": {"5": 4, "7": 6}, "atoms_without_their_four_usual_neighbours": {}}, "shortest_and_longest_bonds_ang": {"Si–Si": [2.26, 2.54]}, "least_and_greatest_bond_angle_deg": [86, 133]}, "at_the_core": {"ang_from_the_core's_middle": 1.7, "side": "away from the extra half-plane (stretched)", "clean_site's_Voronoi_volume_percent_over_the_crystal's": 0.0, "electron's_potential_energy_at_the_clean_site_over_the_far_atoms'_eV": -0.0, "nearest_atoms": "6 Si at 2.28–2.49 Å", "host_atoms_that_moved_over_0.3_bonds": 0, "Lowdin_charge_e": 0.84, "moment_added_to_the_cell_muB": 0.0, "charge_correction_eV": 0.06, "atoms": ["Cu 0.00 0.00 0.00", "Si -0.27 2.24 0.34", "Si 0.61 -2.22 -0.26", "Si 1.19 -0.77 1.89", "Si 1.10 -0.79 -2.07", "Si 0.96 1.58 -1.66", "Si -2.35 0.69 0.44", "Si 0.96 1.57 2.22", "Si -2.47 -1.87 0.75", "Si -1.46 -2.92 -1.12", "Si 3.41 -0.96 -1.89", "Si -3.51 1.49 -1.49", "Si 3.47 -0.97 1.94", "Si -0.29 2.03 -3.56", "Si -2.35 0.69 -3.39", "Si -1.44 -2.84 2.76"]}, "in_the_perfect_crystal": {"nearest_atoms": "10 Si at 2.42–2.75 Å", "host_atoms_that_moved_over_0.3_bonds": 0, "Lowdin_charge_e": 0.88, "moment_added_to_the_cell_muB": 0.0, "charge_correction_eV": 0.06, "atoms": ["Cu 0.00 0.00 0.00", "Si -2.29 -0.81 0.00", "Si 1.15 -0.81 1.98", "Si 1.15 -0.81 -1.98", "Si 0.01 2.43 0.00", "Si -2.23 1.58 0.00", "Si -1.11 -1.58 -1.94", "Si -1.12 -1.58 1.94", "Si 1.13 1.58 -1.94", "Si 1.13 1.59 1.94", "Si 2.24 -1.58 0.00"]}}, "run_times": ["r²SCAN relaxation of the host alone in the dipole's cell, with a search for lower electronic states, in our DFT code (624 atoms): 403 s on 32 vCPUs (AMD EPYC).", "a search of a defect's sites and shapes, with the learned potential PET-MAD, 2 runs (576 to 624 atoms): 319 to 414 s each on 16 vCPUs (Intel Xeon).", "r²SCAN relaxation of the defect in the dipole's cell, with a search for lower electronic states, in our DFT code, 17 runs (625 atoms): 633 to 1,411 s each on 32 vCPUs (AMD EPYC).", "relaxations with a learned potential, and not DFT, 16 runs (577 to 625 atoms): 5 to 27 s each on one shared H100.", "HSE06 single point of the defect in the dipole's cell, with a search for lower electronic states, in our DFT code, 2 runs (625 atoms): 60 to 80 s each on one H200.", "HSE06 single point of the host alone in the dipole's cell, with a search for lower electronic states, in our DFT code (624 atoms): 51 s on one H200.", "HSE06 single point of the defect in the dipole's cell, with a search for lower electronic states, in our DFT code (625 atoms): 88 s on one H100.", "r²SCAN relaxation of carriers that the clean core traps, in the dipole's cell, with a search for lower electronic states, in our DFT code, 2 runs (624 atoms): 420 to 443 s each on 32 vCPUs (AMD EPYC).", "dielectric-dependent r²SCAN hybrid single point of the defect in the dipole's cell, with a search for lower electronic states, in our DFT code (625 atoms): 79 s on one H200.", "dielectric-dependent r²SCAN hybrid single point of the host alone in the dipole's cell, with a search for lower electronic states, in our DFT code (624 atoms): 70 s on one H100.", "r²SCAN relaxation of the host alone in the perfect supercell, with a search for lower electronic states, in our DFT code (576 atoms): 321 s on 32 vCPUs (AMD EPYC).", "r²SCAN relaxation of the defect in the perfect supercell, with a search for lower electronic states, in our DFT code, 7 runs (577 atoms): 444 to 915 s each on 32 vCPUs (AMD EPYC).", "HSE06 single point of the defect in the perfect supercell, with a search for lower electronic states, in our DFT code, 2 runs (577 atoms): 55 to 62 s each on one H200.", "HSE06 single point of the host alone in the perfect supercell, with a search for lower electronic states, in our DFT code (576 atoms): 47 s on one H100.", "HSE06 single point of the defect in the perfect supercell, with a search for lower electronic states, in our DFT code (577 atoms): 107 s on one H100.", "dielectric-dependent r²SCAN hybrid single point of the defect in the perfect supercell, with a search for lower electronic states, in our DFT code (577 atoms): 69 s on one H200.", "dielectric-dependent r²SCAN hybrid single point of the host alone in the perfect supercell, with a search for lower electronic states, in our DFT code (576 atoms): 56 s on one H200."]}